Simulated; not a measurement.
{"formula": "Li2PO2N", "space_group": "Cmc2_1", "property": "infrared spectrum", "method": {"name": "r²SCAN, from the harmonic vibrations at Γ and the Born charges", "program": "dft", "known_error": "In our tests of r²SCAN on 200 measured infrared and Raman lines of 41 crystals, half of the frequencies were within 1.6% and nine in ten within 7%, soft ones worst, but no intensity was compared with a measurement."}, "notes": ["By symmetry, the optical modes are 8A2, seen in Raman spectra alone; and 9A1 + 7B1 + 9B2, seen in both Raman and infrared spectra.", "Only a few kinds of bond are examined in naming a mode's motion, so it may also stretch others.", "The lines are at their harmonic, transverse frequencies. Stability away from Γ wasn't calculated. Intensities are areas, averaged over directions and for a mole of the formula as it's written. A relative one has the largest as 100, and is null where symmetry forbids the line. Brackets give the direction of the field that is absorbed. Only the main shares of the kinetic energy are given.", "The remaining notes are on the crystal's structure and ground state.", "The gap in r²SCAN is typically 20 to 30% too narrow, by our tests."], "caution": "Some of these results are doubtful; see the notes after them.", "structure": {"cell": {"a": 9.012, "b": 5.384, "c": 4.701}, "sites": [["Li", "8b", 0.1663, 0.1585, 0], ["P", "4a", 0, 0.3448, 0.498], ["O", "8b", 0.1397, 0.1931, 0.4158], ["N", "4a", 0, 0.385, 0.8423]], "relaxed_in": "r²SCAN", "starting_structure": "a calculated one from the Materials Project"}, "values": {"infrared_active_lines": 25, "strongest_line_cm-1": 1046, "its_intensity_km_per_mol": 760, "total_intensity_km_per_mol": 4358, "highest_polar_longitudinal_frequency_cm-1": 1188, "lines": [{"frequency_cm-1": 203, "symmetry": "A2", "relative_intensity": null, "raman_active": true, "kinetic_energy": "O 64%, P 16%"}, {"frequency_cm-1": 253, "symmetry": "A1 (∥ c)", "relative_intensity": 1, "raman_active": true, "kinetic_energy": "O 49%, P 19%, Li 18%"}, {"frequency_cm-1": 260, "symmetry": "B1 (∥ a)", "relative_intensity": 0, "raman_active": true, "kinetic_energy": "O 67%, N 26%"}, {"frequency_cm-1": 263, "symmetry": "A2", "relative_intensity": null, "raman_active": true, "kinetic_energy": "O 69%, N 24%"}, {"frequency_cm-1": 342, "symmetry": "B1 (∥ a)", "relative_intensity": 0, "raman_active": true, "kinetic_energy": "Li 52%, O 47%"}, {"frequency_cm-1": 349, "symmetry": "A1 (∥ c)", "relative_intensity": 35, "raman_active": true, "kinetic_energy": "Li 84%"}, {"frequency_cm-1": 362, "symmetry": "A2", "relative_intensity": null, "raman_active": true, "kinetic_energy": "Li 87%"}, {"frequency_cm-1": 367, "symmetry": "B2 (∥ b)", "relative_intensity": 0, "raman_active": true, "kinetic_energy": "O 74%"}, {"frequency_cm-1": 391, "symmetry": "B1 (∥ a)", "relative_intensity": 0, "raman_active": true, "kinetic_energy": "O 53%, Li 46%"}, {"frequency_cm-1": 397, "symmetry": "A2", "relative_intensity": null, "raman_active": true, "kinetic_energy": "Li 56%, P 16%, O 16%"}, {"frequency_cm-1": 403, "symmetry": "B2 (∥ b)", "relative_intensity": 0, "raman_active": true, "kinetic_energy": "Li 66%, O 18%"}, {"frequency_cm-1": 420, "symmetry": "A2", "relative_intensity": null, "raman_active": true, "kinetic_energy": "Li 75%, O 23%"}, {"frequency_cm-1": 432, "symmetry": "B2 (∥ b)", "relative_intensity": 0, "raman_active": true, "kinetic_energy": "Li 91%"}, {"frequency_cm-1": 445, "symmetry": "B1 (∥ a)", "relative_intensity": 62, "raman_active": true, "kinetic_energy": "Li 81%"}, {"frequency_cm-1": 453, "symmetry": "B2 (∥ b)", "relative_intensity": 47, "raman_active": true, "kinetic_energy": "Li 86%"}, {"frequency_cm-1": 453, "symmetry": "A1 (∥ c)", "relative_intensity": 10, "raman_active": true, "kinetic_energy": "Li 71%, O 21%"}, {"frequency_cm-1": 456, "symmetry": "A1 (∥ c)", "relative_intensity": 14, "raman_active": true, "kinetic_energy": "Li 47%, O 33%"}, {"frequency_cm-1": 481, "symmetry": "B1 (∥ a)", "relative_intensity": 1, "raman_active": true, "kinetic_energy": "Li 98%"}, {"frequency_cm-1": 486, "symmetry": "A1 (∥ c)", "relative_intensity": 11, "raman_active": true, "kinetic_energy": "Li 63%, O 25%"}, {"frequency_cm-1": 502, "symmetry": "A2", "relative_intensity": null, "raman_active": true, "kinetic_energy": "N 53%, O 25%, Li 22%"}, {"frequency_cm-1": 517, "symmetry": "A2", "relative_intensity": null, "raman_active": true, "kinetic_energy": "Li 44%, O 36%, P 18%"}, {"frequency_cm-1": 527, "symmetry": "B2 (∥ b)", "relative_intensity": 15, "raman_active": true, "kinetic_energy": "O 59%, Li 25%"}, {"frequency_cm-1": 592, "symmetry": "A1 (∥ c)", "relative_intensity": 18, "raman_active": true, "kinetic_energy": "O 50%, P 37%"}, {"frequency_cm-1": 605, "symmetry": "B1 (∥ a)", "relative_intensity": 6, "raman_active": true, "kinetic_energy": "N 54%, O 25%, P 18%"}, {"frequency_cm-1": 668, "symmetry": "B2 (∥ b)", "relative_intensity": 1, "raman_active": true, "kinetic_energy": "P 39%, N 31%, O 23%"}, {"frequency_cm-1": 688, "symmetry": "A1 (∥ c)", "relative_intensity": 35, "raman_active": true, "kinetic_energy": "N 59%, P 24%, O 17%"}, {"frequency_cm-1": 849, "symmetry": "B2 (∥ b)", "relative_intensity": 29, "raman_active": true, "kinetic_energy": "P 53%, N 45%", "motion": "stretches P–N"}, {"frequency_cm-1": 928, "symmetry": "B2 (∥ b)", "relative_intensity": 48, "raman_active": true, "kinetic_energy": "O 76%, P 22%", "motion": "stretches P–O"}, {"frequency_cm-1": 1006, "symmetry": "A2", "relative_intensity": null, "raman_active": true, "kinetic_energy": "O 57%, P 42%", "motion": "stretches P–O"}, {"frequency_cm-1": 1007, "symmetry": "B1 (∥ a)", "relative_intensity": 85, "raman_active": true, "kinetic_energy": "O 58%, P 42%", "motion": "stretches P–O"}, {"frequency_cm-1": 1015, "symmetry": "A1 (∥ c)", "relative_intensity": 12, "raman_active": true, "kinetic_energy": "O 66%, P 34%", "motion": "stretches P–O"}, {"frequency_cm-1": 1046, "symmetry": "A1 (∥ c)", "relative_intensity": 100, "raman_active": true, "kinetic_energy": "N 84%, P 15%", "motion": "stretches P–N"}, {"frequency_cm-1": 1107, "symmetry": "B2 (∥ b)", "relative_intensity": 43, "raman_active": true, "kinetic_energy": "N 86%", "motion": "stretches P–N"}]}, "ground_state": {"method": "r²SCAN", "program": "dft", "energy_above_hull_meV_per_atom": 0, "magnetic_order": "none"}, "notes_on_the_results": {"notes": ["The second strongest line, at 1007 cm⁻¹, is 85% as strong as the strongest, so a small error could make them change places.", "The Born charges, as means over directions and each element's atoms, are 1.05 for Li, 3.45 for P, −1.72 for O and −2.11 for N. A line's dipole needn't follow from the mean Born charges, since their principal values run from −2.38 to −1.30 for O and from −3.36 to −1.24 for N."]}, "run_times": {"this_property": ["r²SCAN DFPT Γ-point phonons, permittivity and Born charges with their ground state (12 atoms, 96 k-points, further k-points of its own for the field's response): 19 s on 16 vCPUs (AMD EPYC)."]}}